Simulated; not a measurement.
{"film": "amorphous In–Ga–Zn oxide (In:Ga:Zn = 5:1:6)", "defect": "one added H", "method": "Plane-wave PAW DFT in VASP 6.6.1, with the potentials In_d, Ga_d_GW, Zn, O and H, at 450 eV, in a periodic amorphous cell of about 72 metal atoms, made self-consistent at the one k-point (¼, ¼, ¼). Each run begins with a rough one in PBEsol, which in a charged cell gives a BRMIX warning, as it starts from neutral atoms. Every run is a single point at a structure that r²SCAN relaxed in our DFT code, in a cell that a learned potential had quenched. A defect's structure is a minimum from a search about one site. It needn't be the lowest there, nor its charge the stable one. The cell has one defect for about 100 O, and a uniform background cancels any charge. Its O are matched to the perfect film's by the least movement, which also names any vacant site, and a distance from the defect is from the nearest of that site and its H. r²SCAN and LAK are meta-GGAs, and HSE06 is a screened hybrid. A quadrupole coupling, as NMR sees it, is C_Q = eQV_zz/h, where V_zz is the largest principal value in size of the electric field gradient at the nucleus, with the atoms at rest and no spin. η is that tensor's asymmetry, from 0 to 1, and near 1 the sign of C_Q means little. Q is 2.85783 for ²H, −25.58 for ¹⁷O, 772 for ¹¹⁵In, 107 for ⁷¹Ga and 122 for ⁶⁷Zn, in mb (Pyykkö, Mol. Phys. 116, 1328, 2018), the last good to 8%. The cores are frozen, so their polarisation is left out. The atoms described are any H, any hydroxyl's O, the nearest metal to any H on metal and, where electrons are trapped, the nearby metal or pair of metals whose spheres gain most s electrons in r²SCAN. Beside an H, those must also match the metals that hold the electrons in our DFT code. If that leaves no O or no metal, the most changed one is added, which is that within 4 Å whose 1s level the defect moves most, up or down. In, Ga and Zn count as bonded to O within 2.65, 2.35 and 2.5 Å, and to H within 2.45, 2.2 and 2.25, and H to O within 1.3.", "film's_making": "The film is modelled by 7 cubic, periodic and stoichiometric cells of 162 atoms, with no surface and no hydrogen of their own. A learned potential cooled each from a melt, at 10 K/ps from 1,900 to 700 K, at no pressure. 1 more of this film's cells was dropped for beginning to crystallise. r²SCAN relaxed the cells to zero pressure, though a cube keeps a shear stress of about 1 GPa, and aged them: it put a vacancy (neutral, and +2) or a proton at each O, or a hydride beside each metal atom, relaxed, undid that and relaxed again, and kept any form that was over 0.04 eV lower with no O–O or metal–metal bond. A wider search can still find lower ones. A sputtered or ALD film isn't made so, and its structure may differ.", "known_errors": "Against PySCF's r²SCAN with all electrons in 11 small molecules, the gradients at In, Ga and Zn were on average 10 to 12% too small with the usual potentials, and 2 to 4% with semicore ones, which free the next s and p shells. With either they were about 4% too small at O, and 3% too large at H. In four cells of amorphous InGaZnO₄, semicore potentials raised In's by 10%, Ga's by 9% and Zn's by 4%. No value here is corrected for that. In five defects' cells with the usual potentials, a cutoff of 600 eV or four k-points moved an element's in r²SCAN by under 1% on average. No larger cell was tried, and no second code has repeated a film.", "lab_check": "Against seven measured couplings of Zn, Ga and O in crystalline oxides and hydroxides, r²SCAN's median miss was 20%, which misses our bar of 15%, LAK's 20% and HSE06's 18%. r²SCAN's were 20 to 26% too small at three Ga, 43% at the one Zn, and up to 17% too large at three O. With semicore potentials, which we tried afterwards, its median miss was 18%. We found none at In or H, or in a film.", "series": "Quadrupole couplings: added H atoms in amorphous In–Ga–Zn oxide (In:Ga:Zn = 5:1:6)", "cell": {"name": "cell 6, site 133", "atoms_with_no_defect": "In30 Ga6 Zn36 O90", "side_Å": 12.75, "film's_density_g/cm³": 6.14}, "charge": "+1", "hydrogen_is": "a hydroxyl", "atoms_within_4_Å_of_the_defect_or_described_below,_by_their_numbers_in_this_cell,_xyz_in_Å": "H 162: 0.00 0.00 0.00; O 133: 0.48 0.62 -0.57; O 161: -0.01 0.42 2.27; O 81: -0.94 -1.84 -1.16; In 9: -0.15 -0.20 -2.54; In 19: 0.15 2.32 1.30; In 20: 2.59 0.67 -0.01; Zn 71: 1.31 -1.12 2.35; Ga 32: -1.04 -2.72 0.41; O 113: -2.15 0.60 -1.92; O 73: -2.62 -0.50 1.47; O 155: -1.82 2.49 0.57; In 23: -3.02 0.87 -0.02; O 159: 0.31 -2.74 1.69; O 83: 2.18 2.09 1.45; Ga 31: -1.67 -0.04 2.95; O 108: 2.98 -0.94 1.31; O 142: 3.02 0.38 -1.99; O 119: 2.07 -3.01 -0.64; Zn 49: 0.69 -3.06 -2.01; O 127: 1.42 -1.62 -3.07; In 1: -2.93 -1.58 -2.14", "about_this_form": ["The film doesn't go back once this defect is undone, so its changes include a lasting rearrangement."], "nuclei": [{"nucleus": "²H of atom 162", "is": "a hydroxyl's H", "neighbours_(and_how_many_O_each_metal_has)": "nearest O at 0.971 and 2.31 Å; its O has In at 2.18 Å (5 O), In at 2.22 Å (6 O), In at 2.55 Å (6 O)", "C_Q_MHz": {"r²SCAN": 0.287, "LAK": 0.287, "HSE06": 0.289}, "η": {"r²SCAN": 0.03, "LAK": 0.03, "HSE06": 0.03}}, {"nucleus": "¹⁷O of atom 133", "is": "a hydroxyl's O", "neighbours_(and_how_many_O_each_metal_has)": "In at 2.18 Å (5 O), In at 2.22 Å (6 O), In at 2.55 Å (6 O); H at 0.971 Å", "from_the_defect_Å": 0.97, "in_the_perfect_film": "In at 2.09 Å (6 O), In at 2.10 Å (6 O), In at 2.23 Å (6 O)", "moved_from_there_Å": 0.15, "in_the_perfect_film_in_r²SCAN": {"C_Q_MHz": 4.58, "η": 0.82}, "C_Q_MHz": {"r²SCAN": -5.9, "LAK": -6.25, "HSE06": -5.87}, "η": {"r²SCAN": 0.7, "LAK": 0.59, "HSE06": 0.75}}, {"nucleus": "¹¹⁵In of atom 20", "is": "the most changed metal within 4 Å", "neighbours": "O at 2.05, 2.08, 2.12, 2.18 and 2.21 Å; nearest metal In at 3.03 Å", "from_the_defect_Å": 2.67, "in_the_perfect_film": "O at 2.07, 2.09, 2.11, 2.15, 2.26 and 2.58 Å; nearest metal In at 3.03 Å", "moved_from_there_Å": 0.07, "in_the_perfect_film_in_r²SCAN": {"C_Q_MHz": 249, "η": 0.56}, "C_Q_MHz": {"r²SCAN": -250, "LAK": -249, "HSE06": -264}, "η": {"r²SCAN": 0.38, "LAK": 0.36, "HSE06": 0.36}}], "other_atoms_within_4_Å": {"columns": "the atom (and its neighbours), its distance from the defect in Å, C_Q in MHz in the perfect film in r²SCAN, the same here in r²SCAN, LAK and HSE06, and η here in r²SCAN", "rows": ["O 161 (InGaZn) 2.31 3.05 4.18 3.88 4.39 0.03", "O 81 (In2GaZn) 2.37 3.49 3.85 3.64 4.00 0.85", "In 9 (6 O) 2.55 -138 129 127 134 0.52", "In 19 (6 O) 2.66 -202 284 282 298 0.87", "Zn 71 (4 O) 2.91 19.7 16.1 16.4 16.2 0.52", "Ga 32 (4 O) 2.94 25.1 25.1 25.5 26.1 0.81", "O 113 (In4) 2.95 3.14 3.56 3.33 3.77 0.62", "O 73 (In2Ga, was In2Ga2) 3.04 3.03 3.58 3.20 3.86 0.71", "O 155 (In2Zn2) 3.13 -2.50 -2.43 -2.27 -2.63 0.94", "In 23 (5 O) 3.15 -121 111 109 116 0.73", "O 159 (In2GaZn, was InGaZn) 3.23 3.10 -1.76 -1.69 -1.81 0.72", "O 83 (In3) 3.35 4.90 5.24 4.88 5.51 0.48", "Ga 31 (4 O) 3.39 -9.1 10.6 10.5 10.9 0.52", "O 108 (InZn3) 3.39 -2.25 -2.09 -2.03 -2.19 0.97", "O 142 (In4, was In3) 3.64 2.80 2.47 -2.38 2.62 0.99", "O 119 (In2Zn2) 3.71 6.41 6.28 5.89 6.53 0.10", "Zn 49 (4 O, was 5 O) 3.73 14.0 24.1 24.5 24.6 0.69", "O 127 (In3Zn) 3.75 3.20 2.96 2.77 3.15 0.63", "In 1 (6 O) 3.96 81 -117 -117 -123 0.10"]}, "run_times": ["r²SCAN ground state, with core levels and field gradients, in VASP, 2 runs (162 to 163 atoms): 634 to 676 s each on 16 vCPUs (AMD EPYC, Intel Xeon).", "LAK ground state, with core levels and field gradients, in VASP (163 atoms): 741 s on 16 vCPUs (AMD EPYC).", "HSE06 ground state, with core levels and field gradients, in VASP (163 atoms): 2,310 s on 16 vCPUs (AMD EPYC)."]}